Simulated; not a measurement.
{"formula": "V4Ir5Zn", "space_group": "P4/mmm", "property": "Bader charges", "method": {"name": "r²SCAN, with Bader's analysis of the density", "program": "our DFT code", "known_error": "In our tests on over 100 crystals, our DFT code's and VASP's mean charges of an element differed by 0.01 e in the median, and by about 0.3 e at most, in perchlorates, where our DFT code's match a calculation with all the electrons."}, "notes": ["Sites are numbered by element in the order of the structure's list, and are given only where an element's atoms differ by 0.05 e or more.", "A Bader charge is not an oxidation state: in a salt it's usually smaller, and in an alloy it also counts how the atoms share the space.", "Our own script averages the atoms' charges, and gives any maximum of the density on a bond between two like atoms of a non-metal or metalloid to those atoms.", "Electrons between the atoms, as in an electride, count as an atom's unless the density has a maximum there.", "The values leave out spin–orbit coupling.", "The remaining notes are on the crystal's structure and ground state.", "r²SCAN can give a metal moments that are too large, or that the real one lacks, and can choose the wrong order."], "caution": "The crystal's structure or ground state is in some doubt; see the notes after the results.", "structure": {"cell": {"a": 2.785, "c": 17.723}, "sites": [["V", "2g", 0, 0, 0.101], ["V", "2g", 0, 0, 0.3045], ["Ir", "1c", 0.5, 0.5, 0], ["Ir", "2h", 0.5, 0.5, 0.2007], ["Ir", "2h", 0.5, 0.5, 0.3978], ["Zn", "1b", 0, 0, 0.5]], "relaxed_in": "r²SCAN", "starting_structure": "a calculated one from the Alexandria database"}, "values": {"mean_charges_e": {"V": 1.25, "Ir": -1.1, "Zn": 0.5}, "charges_of_unlike_sites_e": {"Ir1": -1.23, "Ir2": -1.2, "Ir3": -0.94}, "mean_basin_volumes_Å3": {"V": 8.9, "Ir": 18.3, "Zn": 10.3}}, "ground_state": {"method": "r²SCAN", "program": "our DFT code", "energy_above_hull_meV_per_atom": 30, "magnetic_order": "antiferromagnetic", "kind_of_order_is_decided_in_this_method": false}, "notes_on_the_results": {"notes": ["The remaining notes are on the crystal's structure and ground state.", "The magnetic order is undecided, since the lowest states are too close to rank with confidence.", "In its magnetic order, a distortion shifts atoms by up to 0.03 Å, which is averaged out in the structure that is given."]}, "run_times": {"this_property": ["Our DFT code, r²SCAN single point with Bader charges (40 atoms, 256 k-points, spin-polarised): 9.1 min on 16 vCPUs (AMD EPYC)."]}}